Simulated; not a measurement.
{"formula": "AgGaSe2", "space_group": "I-42d", "property": "point defect", "of": {"defect": "Ga vacancy"}, "method": {"name": "HSE06 supercell at one k-point, with the atoms held where r²SCAN+rVV10 left them after a search in PBEsol, and corrected for its size", "program": "VASP 6.6.1, with our DFT code for the band gap and the permittivities, and pydefect 0.10.1 for the correction"}, "notes": ["Charges from +3 to −3 were calculated, in a supercell of 48 atoms whose images lie 10.9 Å apart. There, at one mean-value k-point, away from Γ, VASP relaxed 48 defect structures with PBEsol, and then, with r²SCAN+rVV10, the best at each charge that the defect held. A relaxation stops, often at its first step in the second functional, once it is predicted to gain under 4 meV more in the first or 8 meV in the second, and that gain is counted. One that runs out of steps may have up to 50 meV left. The size correction (after Kumagai and Oba) uses a static permittivity of 10.4.", "The remaining notes are on the crystal's structure and ground state.", "r²SCAN+rVV10 puts Cu's and Ag's filled d levels too high, so such a compound's gap is typically 0.6 to 1.1 eV too narrow, and can close."], "caution": "Some of these results are doubtful; see the notes after them.", "values": {"host_band_gap_eV": 1.44, "stable_charges": [2, 1, -1, -2, -3], "further_charges_may_be_stable": true, "transition_levels": [{"charges": "+2/+1", "above_valence_band_eV": 0.17, "below_conduction_band_eV": 1.26}, {"charges": "+1/-1", "above_valence_band_eV": 0.49, "below_conduction_band_eV": 0.95}, {"charges": "-1/-2", "above_valence_band_eV": 0.51, "below_conduction_band_eV": 0.93}, {"charges": "-2/-3", "above_valence_band_eV": 1.1, "below_conduction_band_eV": 0.34}]}, "structure": {"cell": {"a": 5.989, "c": 10.916}, "sites": [["Ag", "4a", 0, 0, 0], ["Ga", "4b", 0, 0, 0.5], ["Se", "8d", 0.2813, 0.25, 0.125]], "relaxed_in": "r²SCAN+rVV10", "starting_structure": "a calculated one from the Open Quantum Materials Database"}, "ground_state": {"method": "r²SCAN+rVV10", "program": "our DFT code", "energy_above_hull_meV_per_atom": 0, "magnetic_order": "none"}, "notes_on_the_results": {"notes": ["VASP then ran HSE06 on seven of the defect's structures and on the perfect cell, with the atoms held. Those are the states that were stable in r²SCAN or might become so, and the hybrid hasn't tested any other charge. The valence-band top is the perfect cell's highest level, moved by r²SCAN's step from its k-point to the true top, and the gap of 1.4 eV is HSE06's by our DFT code.", "As the Fermi level rises through the gap, the defect's charge goes from +2 to +1, then −1, then −2, then −3. (+2/+1) lies 0.17 eV above the valence-band top and 1.26 eV below the conduction-band bottom. (+1/−1) lies 0.49 eV above the valence-band top and 0.95 eV below the conduction-band bottom. It takes more than one electron at once, but there the charge 0 lies 0.07 eV higher, so near that a negative U isn't shown. (−1/−2) lies 0.51 eV above the valence-band top and 0.93 eV below the conduction-band bottom. (−2/−3) lies 1.10 eV above the valence-band top and 0.34 eV below the conduction-band bottom.", "Counting from the valence-band top, the study from r²SCAN+rVV10's energies, in the same gap, has (+2/−1) at 0.08 eV; (−1/−2) at 0.71 eV; (−2/−3) at 1.19 eV.", "At a charge of −3, its 4 nearest Se (at first 2.41 Å away) move about 0.25 Å inwards. At a charge of −2, with one unpaired electron and 46% of the atoms' spin on two Se, its 4 nearest Se (at first 2.41 Å away) move about 0.2 Å inwards. At a charge of −1, its 4 nearest Se (at first 2.41 Å away) move about 0.2 Å inwards. At a charge of +1, one Se atom nearby moves 3.0 Å, into the empty site, and then has 3 Se at 2.49 to 2.64 Å. At a charge of +2, with one unpaired electron and 79% of the atoms' spin on four Se, one Se atom nearby moves 2.6 Å, into the empty site, and then has 3 Se at 2.48 to 2.60 Å.", "At a charge of +1, 0 and −1 at least one starting structure didn't settle, or rearranged the whole cell, and is left out. At a charge of −1 or above, the vacancy's holes can bond the anions around it in many ways. So further starting structures brought those anions together, or moved one towards the empty site. The most promising new structures, if any, were also relaxed in r²SCAN+rVV10, and count where it finds them clearly lower. A still lower one isn't ruled out. That near the valence-band top, and at so high a charge, (+2/+1) may not lie in the gap at all, given the error of the correction for the cell's size.", "At a charge of +1 and +2 it has in effect become Se on Ga's site beside a vacancy of Se. No barrier to that change was calculated, so a plain vacancy may persist, with other levels. Only the nearest neighbours are listed, so longer bonds may be left out.", "The study in r²SCAN has these doubts, which the hybrid hasn't tested. With the Fermi level at the conduction-band bottom, Ag on Ga's site and a distant vacancy of Ag together cost 0.8 eV less, so there this vacancy may turn into such a pair.", "The remaining notes are on the crystal's structure and ground state.", "The crystal's relaxation began in space group Cc with 8 atoms in the primitive cell, and ended within 0.03 Å of the higher symmetry of space group I-42d.", "An estimate puts this formula's other structure higher. It rests on a stored DFT result in our DFT code's r²SCAN+rVV10."], "on_the_method": {"known_error": "This sort of defect wasn't checked systematically, but donors' levels deeper than 0.1 eV were 0.3 eV from measured ones on average, and anion vacancies' 0.5 eV."}}, "run_times": {"this_property": ["Our DFT code, r²SCAN single point, 2 runs (8 atoms): 10 s (60 k-points) and 26 s (200 k-points) on 4 vCPUs (AMD EPYC).", "Our DFT code, r²SCAN single point with band energies (8 atoms, 120 k-points, bands at 172 k-points): 15 s on 16 vCPUs (AMD EPYC).", "Our DFT code, r²SCAN single point with band energies, 2 runs (8 atoms): 17 s (5×5×5 k-mesh, bands at 4 k-points) and 19 s (120 k-points, bands at 5 k-points) on 4 vCPUs (AMD EPYC).", "Our DFT code, HSE06 single point with band energies (8 atoms, 75 k-points, bands at 3 k-points): 1.8 min on 16 vCPUs (AMD EPYC).", "Our DFT code, r²SCAN DFPT Γ-point phonons, permittivity and Born charges with their ground state (8 atoms, 120 k-points, further k-points of its own for the field's response): 1.8 min on 16 vCPUs (AMD EPYC).", "pydefect, finite-size charge corrections, 65 runs: 2 to 3 s each on 4 vCPUs, summing to 2.4 min.", "Its runs, timed or not, include those on the perfect crystal, and the semilocal search for the defect's structures."]}}